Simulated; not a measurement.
{"material": "A free film of cubic (Fm-3m) HfO2 with (111) faces, 5 layers of cations thick, at its crystal's own lattice, with 1 × (HF taken up) on each face of the cell", "series": ["A free film of cubic (Fm-3m) HfO2 with (111) faces, 5 layers of cations thick, at its crystal's own lattice, with both faces ended alike. What changes is the ending.", "A free film of HfO2 with faces that come from the fluorite cube's {111}, 5 layers of cations thick, at its crystal's own lattice, with 1 × (HF taken up) on each face of the cell. What changes is the phase and its face.", "A free film of a compound in the phase cubic (Fm-3m) with (111) faces, 5 layers of cations thick, at its crystal's own lattice, with 1 × (HF taken up) on each face of the cell. What changes is the compound."], "method": "Plane-wave PAW DFT in VASP 6.6.1, with static nuclei and a 600 eV cutoff, on a neutral periodic film of Hf20O40F2H2 with 14 Å of vacuum and a dipole correction. It was cut from the crystal's r²SCAN+rVV10 structure (indexed on a cell of 5.040, 5.040 and 5.040 Å at 90.0°, 90.0° and 90.0°), with a face of 7.127 × 7.127 Å at 60.0°. Energies are on a 1×2 k-mesh that is shifted off Γ. Levels are on a 2×2 one with Γ, which can miss a band's edge, and so are HSE06's energies, as differences from r²SCAN+rVV10's. One-shot HSE06 is HSE06's energy and levels on r²SCAN+rVV10's orbitals, without self-consistency. There is no vibrational energy, substrate or electrode. The learned potential PET-MAD, with an electrostatic term of ours, relaxed 423 arrangements of a face on 1 cut of the crystal, with the inside held, and then 96 whole films. With its steps, r²SCAN+rVV10 relaxed 3 structures, and this is the lowest. The others ended +0.00 and +0.01 eV from it. One that only DFT keeps may have little or no barrier against leaving its phase. No larger cell was searched, and no other phase unless the film fell into it. Every atom was free, with no symmetry. The other functionals' values are single points on that structure and on its crystal's. By our own marks, a film keeps its phase if at most a twentieth of its middle layers' bonds break, as few are new, and as vectors they lie within 0.11 Å of the crystal's on average. A bond that moves by over 1.2 Å counts as broken.", "known_errors": ["We have no measured energy for this sort of ending.", "The crystals' ionisation energies in HSE06, one-shot or self-consistent, against 9 from photoemission on oxides and GaN: 7% off on average (our mark is 10%), and 3 are too large in size; the changes between them are 71% off (mark 50%), and 24 of 27 go the right way. This missed our marks.", "A search with twice the effort, from another seed, found a lower form, by over 0.02 J/m², in 3 of 34 films with an ending or moved ions that keep their phase. The largest gain was 0.09 J/m², or 8% of their mean surface energy.", "The records give the forms so found, but a film with no such start may have missed as much.", "With hydrogen on the faces, the levels depend on which of several nearly tied arrangements is lowest. In 33 of our first 94 watered films with several forms, those within 0.1 eV of each other differed by over 0.5 eV in the vacuum's step, and by up to 1.9 eV, or 30% of an ionisation energy.", "In PBEsol, Quantum ESPRESSO's energies for each area differ from VASP's by 1.1% on average, in 82 of our bare films.", "On average over the 348 of our bare HfO2 films that had both, one-shot HSE06 differs from self-consistent HSE06 by 0.3% in the energy for each area, +0.05 eV (+0.6%) in the ionisation energy and +0.13 eV (+2.5%) in the gap.", "Another code, our DFT code, with its own PAW files, puts the polar, antipolar and tetragonal crystals' r²SCAN+rVV10 energies over the monoclinic's within 2.1 meV per cation of VASP's, and within 3.5%."], "doubts": ["Some of these results are doubtful; see the notes after them."], "thickness_at_the_crystal's_density_nm": 1.45, "r²SCAN+rVV10_phase": "Of the 64 bonds that its middle has as cut, it has broken 0, and it has made 0 new. As vectors they lie 0.23 Å from the crystal's. The coordination there is 7.0. So it has left its phase, as it was cut. Of the compound's crystals that we calculated, each turned and strained to fit, the nearest to its middle is tetragonal (P4₂/nmc), with the atoms a root-mean-square 0.06 Å off, and the next is cubic P-43m (the rhombohedral R3m phase before any strain), at 0.13 Å.", "energies": {"about": "The film's energy over that of its crystal and the gases, for the area of its two faces, so it's their mean. The cell takes up 2 HF, as free molecules at 0 K.", "excess_energy_J_per_m2": {"r²SCAN+rVV10": 0.36, "r²SCAN": 0.114, "PBEsol": 0.146, "LDA": 0.306, "one-shot HSE06": 0.054, "spread_as_percent_of_the_main_value": 85}, "the_compound's_usual_phase": "monoclinic (P2₁/c)", "the_film's_energy_over_that_phase's_crystal_and_the_gases_meV_per_cation": {"r²SCAN+rVV10": 302.0, "r²SCAN": 264.7, "PBEsol": 243.5, "LDA": 250.0, "one-shot HSE06": 253.0}, "its_own_crystal's_part_of_that_meV_per_cation": {"r²SCAN+rVV10": 203.1, "r²SCAN": 233.2, "PBEsol": 203.4, "LDA": 166.0, "one-shot HSE06": 238.1}, "coverage": "2.27 × (HF taken up) per nm²", "energy_of_the_change_from_the_bare_film_eV": {"for": "each (HF taken up)", "r²SCAN+rVV10": -2.705, "r²SCAN": -2.675, "PBEsol": -2.46, "LDA": -2.729, "one-shot HSE06": -2.544, "methods_agree_on_the_sign": "yes"}}, "r²SCAN+rVV10_stress": {"about": "The film's stress beyond its crystal's, as the mean of its two faces. It's positive where a face would shrink, and x is along the cell's first axis.", "excess_stress_N_per_m": {"xx": 2.86, "yy": 1.37, "xy": -0.39}}, "levels_eV": {"the_top's_vacuum_over_the_bottom's": {"r²SCAN+rVV10": 0.0, "r²SCAN": 0.0, "PBEsol": 0.0, "LDA": 0.0}, "about_the_edges": "Against the vacuum beside each face. The film's own edges are its last filled and first empty levels, wherever in the film they lie.", "the_film's_own_edges": {"r²SCAN+rVV10": {"top": {"ionisation_energy": 7.67, "electron_affinity": 2.76}, "bottom": {"ionisation_energy": 7.67, "electron_affinity": 2.76}, "gap": 4.91}, "one-shot HSE06": {"top": {"ionisation_energy": 8.41, "electron_affinity": 2.29}, "bottom": {"ionisation_energy": 8.41, "electron_affinity": 2.29}, "gap": 6.12}}}, "r²SCAN+rVV10_structure": {"about": "Coordinations are Hoppe's effective ones, with their weighted bond lengths. An anion's charge is Bader's, with its hydrogens'. A face's anions are those down to 1.2 Å under its outer layer of cations.", "space_group_within_0.05_A": "P-1", "its_cut_leaves_two_like_faces": true, "the_crystal": {"coordination": 8.0, "bond_A": 2.182, "bader_charge_e": 2.7, "anions": ["8 O on 4 cations at 2.18 Å, -1.35 e"]}, "layers_of_cations_from_the_top": {"coordination": [6.0, 6.9, 7.0, 6.9, 6.0], "bond_A": [2.118, 2.146, 2.15, 2.146, 2.118], "bader_charge_e": [2.67, 2.68, 2.68, 2.68, 2.67]}, "spacings_between_them_A": [2.95, 2.96, 2.96, 2.95], "their_changes_from_the_crystal's_percent": [1.4, 1.7, 1.7, 1.4], "each_face's_anions_and_any_foreign_ones_inside": {"top": ["1 F on 1 cation at 1.94 Å, -0.72 e", "3 O on 3 cations at 2.15 Å, -1.32 e", "4 O on 4 cations at 2.21 Å, -1.34 e", "1 OH on 2 cations at 2.23 Å, -0.70 e"], "bottom": ["1 F on 1 cation at 1.94 Å, -0.72 e", "3 O on 3 cations at 2.15 Å, -1.32 e", "4 O on 4 cations at 2.21 Å, -1.34 e", "1 OH on 2 cations at 2.23 Å, -0.70 e"]}, "cell_A": [[7.127, 0.0, 0.0], [3.564, 6.172, 0.0], [0.0, 0.0, 30.0]], "fractional_positions": {"F": "0.5172 0.4499 0.7669; 0.3156 0.8831 0.2331", "H": "0.6592 0.1458 0.7616; 0.1735 0.1875 0.2384", "O": "0.7017 0.0607 0.7345; 0.1327 0.6580 0.7201; 0.1607 0.1672 0.7181; 0.6780 0.6644 0.7180; 0.3256 0.8117 0.6761; 0.7885 0.3059 0.6754; 0.3775 0.3145 0.6716; 0.8153 0.8574 0.6649; 0.9964 0.4670 0.6307; 0.4665 0.9890 0.6247; 0.0185 0.0040 0.6216; 0.4983 0.5103 0.6151; 0.6582 0.1454 0.5796; 0.1397 0.6497 0.5766; 0.6888 0.6678 0.5707; 0.1654 0.1869 0.5692; 0.3251 0.8129 0.5294; 0.8088 0.3223 0.5284; 0.3535 0.3448 0.5218; 0.8401 0.8485 0.5191; 0.9926 0.4846 0.4810; 0.4793 0.9882 0.4782; 0.0239 0.0108 0.4716; 0.5077 0.5202 0.4706; 0.6673 0.1462 0.4309; 0.1440 0.6652 0.4293; 0.6931 0.6834 0.4234; 0.1745 0.1877 0.4204; 0.3344 0.8228 0.3849; 0.8142 0.3291 0.3784; 0.3663 0.3441 0.3753; 0.8363 0.8662 0.3693; 0.0175 0.4757 0.3351; 0.4553 0.0185 0.3284; 0.0442 0.0273 0.3246; 0.5071 0.5215 0.3239; 0.1547 0.6687 0.2820; 0.6720 0.1659 0.2819; 0.7001 0.6751 0.2799; 0.1312 0.2723 0.2656", "Hf": "0.4835 0.5084 0.7034; 0.9923 0.4885 0.6978; 0.4919 0.9848 0.6935; 0.9952 0.9841 0.6933; 0.3340 0.3279 0.6007; 0.8254 0.3283 0.5990; 0.8280 0.8298 0.5978; 0.3288 0.8247 0.5971; 0.1668 0.1673 0.5013; 0.6677 0.6676 0.5003; 0.1651 0.6655 0.4998; 0.6660 0.1658 0.4987; 0.5039 0.5084 0.4029; 0.0048 0.5033 0.4022; 0.0073 0.0048 0.4010; 0.4988 0.0052 0.3993; 0.8375 0.3491 0.3067; 0.3409 0.3483 0.3065; 0.8404 0.8446 0.3022; 0.3492 0.8248 0.2966"}}, "notes_on_the_results": {"doubts": ["This film has left the phase that it was cut from, so its values are those of what it became, and its energy for each area isn't that phase's surface energy. ", "The bare film keeps this phase only while its symmetry is held, and the ending's energy counts from that held film."]}, "run_times": ["a crystal's r²SCAN+rVV10 relaxation in VASP, with steps from PET-MAD, 6 runs (12 atoms): 264 to 519 s each on 8 vCPUs (AMD EPYC).", "a search of the faces with the learned potential PET-MAD, 5 runs (60 to 64 atoms): 264 to 603 s each on 16 vCPUs (AMD EPYC, Intel Xeon).", "a film's r²SCAN+rVV10 relaxation in VASP, with steps from PET-MAD, 9 runs (60 to 64 atoms): 724 to 2,263 s each on 16 vCPUs (AMD EPYC, Intel Xeon).", "relaxations with the learned potential PET-MAD, 2 runs (60 to 64 atoms): 98 to 118 s each on 8 vCPUs (AMD EPYC).", "a film's single points in VASP, in r²SCAN+rVV10, r²SCAN, PBEsol and the LDA, with Bader's charges by critic2, 2 runs (60 to 64 atoms): 776 to 1,049 s each on 16 vCPUs (AMD EPYC, Intel Xeon).", "a film's one-shot HSE06 single point in VASP, after one in r²SCAN+rVV10, 2 runs (60 to 64 atoms): 1,085 to 1,161 s each on 16 vCPUs (AMD EPYC).", "a crystal's single points in VASP, in r²SCAN+rVV10, r²SCAN, PBEsol and the LDA, with Bader's charges by critic2, 2 runs (12 atoms): 202 to 262 s each on 8 vCPUs (AMD EPYC).", "a crystal's one-shot HSE06 single point in VASP, after one in r²SCAN+rVV10, 3 runs (12 atoms): 135 to 287 s each on 8 vCPUs (AMD EPYC).", "a crystal's r²SCAN+rVV10 relaxation in VASP, with steps from PET-MAD, 3 runs (12 to 24 atoms): 415 to 482 s each on 16 vCPUs (AMD EPYC).", "a crystal's single points in VASP, in r²SCAN+rVV10, r²SCAN, PBEsol and the LDA, with Bader's charges by critic2 (12 atoms): 176 s on 16 vCPUs (AMD EPYC).", "a molecule's r²SCAN+rVV10 relaxation in VASP, and its single points in the other functionals (2 atoms): 496 s on 16 vCPUs (AMD EPYC)."]}